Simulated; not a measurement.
{"formula": "Sr2NCl3", "space_group": "C2/m", "property": "relaxed structure and formation energy", "method": {"name": "r²SCAN+rVV10", "program": "dft"}, "notes": ["A learned potential took the relaxation's first steps, and DFT finished it. No distortion of lower symmetry was looked for, except any that an order of spins or orbitals brings, so the crystal may be unstable against one.", "The hull is built from a list of measured and predicted phases of these elements, in the same method. Most of those were relaxed by a learned potential and then loosely by DFT, which in a few left the potential's cell as it was.", "A label such as Sr1 counts that element's sites, in the structure's order.", "The formation energy is relative to fcc Sr (ferromagnetic in r²SCAN+rVV10, unlike the real metal; the moments lower that metal by about 8 meV per Sr atom), N₂ molecules and Cl₂ molecules.", "Our list of phases has no other structure of this formula, so none was compared."], "caution": "Some of these results are doubtful; see the notes after them.", "structure": {"cell": {"a": 16.644, "b": 4.356, "c": 8.078, "beta": 102.96}, "sites": [["Sr", "4i", 0.06, 0, 0.2553], ["Sr", "4i", 0.1773, 0, 0.7314], ["N", "4i", 0.0352, 0, 0.545], ["Cl", "4i", 0.21, 0, 0.1231], ["Cl", "4i", 0.335, 0, 0.5557], ["Cl", "4i", 0.435, 0, 0.1348]], "relaxed_in": "r²SCAN+rVV10", "before_relaxation": {"source": "a calculated one from the Alexandria database", "space_group": "P-1", "cell": {"a": 4.971, "b": 8.116, "c": 8.447, "alpha": 76.08, "beta": 79.97, "gamma": 79.56}, "sites": [["Sr", "2i", 0.1601, 0.3687, 0.2525], ["Sr", "2i", 0.265, 0.1505, 0.7217], ["N", "2i", 0.0326, 0.4294, 0.5459], ["Cl", "2i", 0.2151, 0.0221, 0.1481], ["Cl", "2i", 0.3428, 0.8213, 0.5912], ["Cl", "2i", 0.3461, 0.4199, 0.8779]]}}, "values": {"formation_energy_eV_per_atom": -2.296, "energy_above_hull_meV_per_atom": 85, "cohesive_energy_eV_per_atom": 4.4, "band_gap_eV": 0.92, "gap_is_direct": false, "least_direct_gap_eV": 0.97, "density_g_per_cm3": 3.44, "volume_Å3_per_atom": 23.78, "magnetic_order": "none", "dimensions_of_bonding": 3, "is_polar": false, "nearest_neighbours_Å": {"N–N": 1.23, "Sr–N": 2.47, "Sr–Cl": 2.93}, "neighbours": {"Sr1": "2 N at 2.47 and 2.50 Å (29° apart) and 7 Cl (5 at 2.93 to 3.02 and 2 at 3.85 Å)", "Sr2": "1 N at 2.50 Å and 8 Cl at 2.94 to 3.25 Å", "N": "1 N at 1.23 Å and 3 Sr (1 at 2.47 and 2 at 2.50 Å)", "Cl1": "4 Sr (1 at 2.93, 2 at 2.94 and 1 at 3.09 Å)", "Cl2": "5 Sr (2 at 2.99, 2 at 3.15 and 1 at 3.25 Å)", "Cl3": "6 Sr (2 at 3.02, 2 at 3.21 and 2 at 3.85 Å)"}, "shortest_distances_of_other_pairs_Å": {"Sr–Sr": 3.9}, "lowest_mixture_of_other_formulas": [{"formula": "SrCl2", "space_group": "Pnma", "share_of_atoms": 0.75, "formation_energy_eV_per_atom": -2.932, "structure_is_by_analogy": true}, {"formula": "SrN2", "space_group": "I4/mmm", "share_of_atoms": 0.25, "formation_energy_eV_per_atom": -0.73, "structure_is_from": "the Materials Project"}], "energy_above_that_mixture_meV_per_atom": 85}, "notes_on_the_results": {"notes": ["The crystal's relaxation moved far from the starting structure.", "The crystal's relaxation began in space group P-1 with 12 atoms in the primitive cell, and ended within 0.03 Å of the higher symmetry of space group C2/m.", "Through its 2 N and 7 Cl, Sr1 shares faces with 6 Sr, edges with 5 Sr, and corners with 6 Sr. Through its 1 N and 8 Cl, Sr2 shares faces with 5 Sr, edges with 6 Sr, and corners with 6 Sr.", "The SrCl₂ in the mixture lies 9 meV per atom below a measured form, which is in space group Fm-3m (COD 1541509).", "No lower state came from starting with parallel or opposed spins.", "The band gap is indirect, from a point near k = (0.05, 0.35, 0.49) to a point near k = (0.97, 0.37, −0.5). The least direct gap lies at a point near k = (0, 0.47, 0.5). Here k is in the reciprocal axes of the conventional cell.", "At its size, the gap in r²SCAN+rVV10 is typically 20 to 40% too narrow, by our tests, and can be under half the real one."], "on_the_method": {"known_error": "On compounds with a large volume per atom in our tests, it missed measured formation enthalpies by 0.06 eV per atom and volumes by 1.7% on average. Its competing phases and elements may have used any of our builds. Put on one zero, their energies agreed within 0.13 meV per atom in nine of ten, but about one magnetic run in fifty ended in another state."}}, "run_times": {"relaxation_and_ground_state": ["The learned potential PET-MAD, first guess at the structure, which DFT may not use (12 atoms): 9 s on 4 vCPUs (Intel Xeon).", "r²SCAN+rVV10 single point, 22 runs (spin-polarised): from 5 s (12 atoms, 48 k-points, light settings) to 81 s (24 atoms, 42 k-points, light settings) on 16 vCPUs (Intel Xeon), summing to 7.7 min.", "r²SCAN+rVV10 single point (12 atoms, 45 k-points, light settings): 12 s on 4 vCPUs (Intel Xeon).", "r²SCAN+rVV10 relaxation, 4 runs (12 atoms): from 17 s (144 k-points, 2 steps) to 51 s (72 k-points, 8 steps) on 16 vCPUs (Intel Xeon), summing to 2.0 min.", "r²SCAN+rVV10 single point with band energies, 3 runs (12 atoms, 84 k-points): from 9 s (bands at 15 k-points) to 27 s (bands at 236 k-points) on 16 vCPUs (Intel Xeon), summing to 47 s.", "Together these used 2.8 vCPU-hours."]}}